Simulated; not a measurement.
{"property": "core-level binding energies and their shifts (XPS)", "surface": "bare β-Si₃N₄(0001)", "species": "Ta(NtBu)(NEt2)3 ((tert-butylimido)tris(diethylamido)tantalum), adsorbed whole. 2 of its N are each bonded to 1 Si of the surface; its Ta is bonded to 1 N of the surface. Within the adsorbate 1 Ta–H bond formed.", "structure_from": "r²SCAN+rVV10 in our DFT code relaxed it, after a search with a learned potential. It's the lowest structure found in which the adsorbate stays whole, and its reactions, which may lead lower, weren't searched for. In that functional it lies at -4.29 eV from the clean slab and the free adsorbate.", "series": ["Core levels after adsorption of compounds of Ta on bare β-Si₃N₄(0001), changing the ligands", "Core levels after adsorption of Ta(NtBu)(NEt2)3 on β-Si₃N₄(0001), changing how the surface is ended"], "slab": "The slab was cut from the bulk crystal, with five atomic planes. Its lowest layers are held at the bulk's places, and their cut bonds are capped with H. Its top was annealed with the learned potential PET-MAD-S 1.6, and r²SCAN+rVV10 then chose among several forms. Here its cell has 45 Si, 64 N, 57 H, Ta and 16 C in all, on 1.50 nm², which makes 0.67 of the added species per nm². This is the cleaved face, whose threefold Si and twofold N atoms have states in the gap. The crystal's own narrow channels run straight through the slab, to its held back. The clean face is metastable, as a rearranged form of a slab of 123 atoms lies about 1.5 eV lower in r²SCAN+rVV10.", "definition": "A binding energy is the energy that takes one electron out of that atom's core shell, with the other electrons relaxed and the nuclei held, as in the main line of an X-ray photoelectron spectrum (XPS). It counts from the clean face's vacuum level, with the substrate's own lines held where they are on the clean face, as spectra are aligned in practice. A measured spectrum counts from the sample's Fermi level, and so lies several eV lower, so it's the distances between the lines here, the substrate's included, that compare with one. A shift is this line less the other, so that a positive one is a higher binding energy. Its initial-state part is the change in the depth of the shell's Kohn–Sham level without a hole, and its final-state part is the rest, which is negative where the hole is better screened. Satellites, multiplets and vibrations are left out.", "method": "Plane-wave PAW DFT in VASP 6.6.1, in r²SCAN, HSE06 and PBEsol, all on that one structure, with a cutoff of 450 eV, real-space projectors, Gaussian smearing of 0.05 eV, the Γ point, and the Coulomb kernel cut off across the vacuum. The PAW files are Si_GW, N_GW, H, Ta_pv and C. Each energy is the difference of two self-consistent total energies, with and without the hole (ΔSCF). The hole is spherical and has no spin, and the rest of the core is frozen. The runs have no spin. The electron leaves the slab. Our own classical correction turns the thin slab, with a hole in every cell, into a thick solid with one hole. It treats the hole as a charge in a layered dielectric (after Komsa and Pasquarello, Phys. Rev. Lett. 110, 095505, 2013), whose permittivity is the slab's own answer to a field in r²SCAN. With a hole the bands' fillings are held, with few or no empty bands, so VASP's warnings of too few bands and of their order are expected. The energy is minimised until a step gains under 3 meV, or for at most 16 steps (twice, if those still gain over 30), in PBEsol from the ground state's orbitals, and then in each other functional from the last one's. That aims at the state which grows out of the ground state, though where the hole pulls an empty level down, electrons can drift into it. Charges are Bader's, from critic2, and count the hole's own. They're only a rough guide to a shift, since a hole makes its atom's basin swell, and the border between two atoms of one element moves easily. So a species' gain of Bader electrons overstates what the hole draws from the slab, most of all where its atom is bonded to the surface. A bond here is a distance within about 0.4 Å of the sum of two covalent radii.", "scale": "The calculation gives only differences, so each functional is made to match one measured line of each element, which no shift depends on: Ta 4f7/2 at 21.6 eV from the Fermi level in tantalum (as given by the X-Ray Data Booklet), with HSE06 made to match r²SCAN on TaCl5 gas instead; N 1s at 405.52 eV in NH3 gas (as given by Jana and Herbert, 2023); C 1s at 290.84 eV in CH4 gas (as given by Wang and Chong, 2025); Si 2p3/2 at 107.1 eV in SiH4 gas (our estimate from the 107.3 eV that Ozaki et al., 2016 give for Si 2p, which we take for the doublet's centre). ", "known_errors": "Our lab check was on OH, water and small molecules on oxides, half of them on TiO₂. r²SCAN missed 14 measured shifts between two lines of one element in one sample by 0.30 eV on average, or 11% of their mean size (HSE06 by 0.31 eV and PBEsol by 0.29 eV), and by 1.1 at most, and had the right sign in 14 of the 14 of 0.2 eV or more. It missed 4 distances between lines of unlike elements by 0.34 eV on average, or 0.16% (HSE06 by 0.26 eV and PBEsol by 0.53 eV), and by 0.5 at most. That met our own marks. It had no case like this one, with such a species on this sort of substrate, so these values' errors may be larger. A transition metal's own line in a compound is less sure: r²SCAN missed 6 measured shifts of Ti, Cr, Fe and Co between gases by 0.45 eV on average, or 18% (HSE06 by 0.30 eV). The scale of Ta is set in a metallic crystal, and carries over to other materials less well. On such scales r²SCAN's binding energies of gases were off from measurements by -0.1 to +0.1 eV for Sn, -1.2 to -0.3 eV for Ti, -1.1 to -0.3 eV for Cr, +0.3 to +0.4 eV for Fe and +0.2 to +0.9 eV for Co (at most 0.3%), and no other element was tested. A distance between such a line and another element's has that error too, and shifts between like compounds should be surer. On the molecules by which we chose the PAW files, r²SCAN's shifts differed on average from those of all-electron PySCF, whose whole core relaxes, by 0.19 eV for Ta (6%; 3 molecules; 0.07 eV in the final-state part alone), 0.04 eV for N (1%; 8 molecules; 0.02 eV in the final-state part alone), 0.05 eV for C (1%; 10 molecules; 0.03 eV in the final-state part alone) and 0.18 eV for Si (7%; 6 molecules; 0.11 eV in the final-state part alone). In tests on a few insulators and semiconductors, a line moved by 0.03 eV on average and 0.16 at most with the holes twice as far apart, at the same coverage (21 holes, in PBEsol); by 0.03 eV on average and 0.10 at most with a thicker slab (9 holes, in PBEsol); by 0.01 eV on average and 0.08 at most with a finer k-mesh (15 holes, in PBEsol); by 0.03 eV on average and 0.13 at most with a cutoff of 600 eV and exact projectors (9 holes, in r²SCAN). Between our thin slabs of one compound, the distance of the substrate's own lines from each other varies by up to about 0.4 eV (0.7 in SrTiO₃). No shift of a surface species from a free molecule was checked against measurements, and such a one also has the error of the face's vacuum level. The lines are for this coverage, and include the field of the species in the other cells. In three PBEsol tests outside metals, a quarter of the coverage moved a line by 0.14 to 0.37 eV, or 14 to 27% of the species' change to the vacuum level. A line also depends on its structure: bonds 0.02 Å shorter moved one molecule's Hf 4f by 0.22 eV.", "substrate": {"about": "Its own lines are of a hole on one atom near the clean slab's middle, which is only 3 Å under its outermost atoms, moved by their initial-state shifts to the mean of that element's atoms there.", "binding_energy_eV": {"Si 2p3/2": {"r²SCAN": 106.81, "HSE06": 106.81, "PBEsol": 106.73}, "N 1s": {"r²SCAN": 402.64, "HSE06": 402.66, "PBEsol": 402.81}}, "standard_deviation_of_those_atoms'_levels_in_r²SCAN_eV": {"Si": 0.15, "N": 0.25}, "electronic_permittivity_in_the_slab's_middle_in_r²SCAN": 4.3, "change_of_the_vacuum_level_from_the_clean_face's_in_r²SCAN_eV": -1.79}, "lines": [{"line": "Ta 4f7/2", "atom": "Ta1", "which_is": "Ta in Ta(NtBu)(NEt2)3, bonded to 4 N and H, and to N of the surface", "atoms_like_it_with_itself": 1, "bond_lengths_ang": {"N": [1.75, 2.03, 2.18, 2.24], "H": [2.22], "surface N": [2.46]}, "height_over_the_clean_face's_outermost_heavy_atom_ang": 2.4, "binding_energy_eV": {"r²SCAN": 30.64, "HSE06": 30.55, "PBEsol": 30.2}, "shifts": [{"from": "free Ta(NtBu)(NEt2)3's Ta bonded to 4 N", "eV": {"r²SCAN": 1.8, "HSE06": 1.83, "PBEsol": 1.75}, "initial-state_part_in_r²SCAN_eV": 2.83, "final-state_part_in_r²SCAN_eV": -1.03}], "in_r²SCAN": {"bader_charge_without_and_with_the_hole_e": [2.38, 2.12], "species'_gain_of_bader_electrons_with_the_hole": 0.25, "correction_for_the_hole's_images_already_included_eV": 2.38}}, {"line": "N 1s", "atom": "N2", "which_is": "N in Ta(NtBu)(NEt2)3, bonded to 2 C and Ta, and to Si of the surface", "atoms_like_it_with_itself": 2, "bond_lengths_ang": {"C": [1.51, 1.52], "Ta": [2.24], "surface Si": [1.86]}, "height_over_the_clean_face's_outermost_heavy_atom_ang": 1.5, "binding_energy_eV": {"r²SCAN": 404.82, "HSE06": 404.93, "PBEsol": 404.96}, "shifts": [{"from": "the substrate's own line", "eV": {"r²SCAN": 2.19, "HSE06": 2.28, "PBEsol": 2.15}, "initial-state_part_in_r²SCAN_eV": 2.29, "final-state_part_in_r²SCAN_eV": -0.1}, {"from": "free Ta(NtBu)(NEt2)3's N bonded to 2 C and Ta", "eV": {"r²SCAN": 2.01, "HSE06": 2.08, "PBEsol": 1.97}, "initial-state_part_in_r²SCAN_eV": 3.01, "final-state_part_in_r²SCAN_eV": -1.0}], "in_r²SCAN": {"bader_charge_without_and_with_the_hole_e": [-1.45, -1.29], "species'_gain_of_bader_electrons_with_the_hole": 0.17, "range_of_the_like_atoms'_initial-state_shifts_from_this_one_eV": [0.0, 0.24], "correction_for_the_hole's_images_already_included_eV": 2.27}}, {"line": "C 1s", "atom": "C3", "which_is": "C in Ta(NtBu)(NEt2)3, bonded to 2 H, N and C", "atoms_like_it_with_itself": 6, "bond_lengths_ang": {"H": [1.08, 1.1], "N": [1.48], "C": [1.53]}, "height_over_the_clean_face's_outermost_heavy_atom_ang": 5.4, "binding_energy_eV": {"r²SCAN": 291.67, "HSE06": 291.7, "PBEsol": 291.68}, "shifts": [{"from": "free Ta(NtBu)(NEt2)3's C bonded to 2 H, N and C (the mean of 6 such atoms, at 290.82 eV in r²SCAN, which lie from 290.63 to 291.03)", "eV": {"r²SCAN": 0.85, "HSE06": 0.84, "PBEsol": 0.84}, "initial-state_part_in_r²SCAN_eV": 1.69, "final-state_part_in_r²SCAN_eV": -0.84}], "in_r²SCAN": {"bader_charge_without_and_with_the_hole_e": [0.38, -0.74], "species'_gain_of_bader_electrons_with_the_hole": 0.15, "range_of_the_like_atoms'_initial-state_shifts_from_this_one_eV": [-0.63, 0.37], "correction_for_the_hole's_images_already_included_eV": 2.62}}, {"line": "N 1s", "atom": "N4", "which_is": "N in Ta(NtBu)(NEt2)3, bonded to C and Ta", "atoms_like_it_with_itself": 1, "bond_lengths_ang": {"C": [1.44], "Ta": [1.75]}, "height_over_the_clean_face's_outermost_heavy_atom_ang": 2.9, "binding_energy_eV": {"r²SCAN": 403.04, "HSE06": 403.12, "PBEsol": 403.22}, "shifts": [{"from": "the substrate's own line", "eV": {"r²SCAN": 0.4, "HSE06": 0.46, "PBEsol": 0.41}, "initial-state_part_in_r²SCAN_eV": 0.89, "final-state_part_in_r²SCAN_eV": -0.49}, {"from": "free Ta(NtBu)(NEt2)3's N bonded to C and Ta", "eV": {"r²SCAN": 1.48, "HSE06": 1.51, "PBEsol": 1.44}, "initial-state_part_in_r²SCAN_eV": 2.42, "final-state_part_in_r²SCAN_eV": -0.94}], "in_r²SCAN": {"bader_charge_without_and_with_the_hole_e": [-1.2, -1.09], "species'_gain_of_bader_electrons_with_the_hole": 0.2, "correction_for_the_hole's_images_already_included_eV": 2.36}}, {"line": "N 1s", "atom": "N5", "which_is": "N in Ta(NtBu)(NEt2)3, bonded to 2 C and Ta", "atoms_like_it_with_itself": 1, "bond_lengths_ang": {"C": [1.47, 1.48], "Ta": [2.03]}, "height_over_the_clean_face's_outermost_heavy_atom_ang": 4.2, "binding_energy_eV": {"r²SCAN": 404.18, "HSE06": 404.23, "PBEsol": 404.35}, "shifts": [{"from": "the substrate's own line", "eV": {"r²SCAN": 1.54, "HSE06": 1.57, "PBEsol": 1.54}, "initial-state_part_in_r²SCAN_eV": 1.65, "final-state_part_in_r²SCAN_eV": -0.11}, {"from": "free Ta(NtBu)(NEt2)3's N bonded to 2 C and Ta", "eV": {"r²SCAN": 1.36, "HSE06": 1.38, "PBEsol": 1.37}, "initial-state_part_in_r²SCAN_eV": 2.36, "final-state_part_in_r²SCAN_eV": -1.0}], "in_r²SCAN": {"bader_charge_without_and_with_the_hole_e": [-1.23, -1.18], "species'_gain_of_bader_electrons_with_the_hole": 0.18, "correction_for_the_hole's_images_already_included_eV": 2.49}}, {"line": "C 1s", "atom": "C6", "which_is": "C in Ta(NtBu)(NEt2)3, bonded to N and 3 C", "atoms_like_it_with_itself": 1, "bond_lengths_ang": {"N": [1.44], "C": [1.53, 1.53, 1.53]}, "height_over_the_clean_face's_outermost_heavy_atom_ang": 3.3, "binding_energy_eV": {"r²SCAN": 291.85, "HSE06": 291.91, "PBEsol": 291.93}, "shifts": [{"from": "free Ta(NtBu)(NEt2)3's C bonded to N and 3 C", "eV": {"r²SCAN": 1.04, "HSE06": 1.03, "PBEsol": 0.99}, "initial-state_part_in_r²SCAN_eV": 1.89, "final-state_part_in_r²SCAN_eV": -0.85}], "in_r²SCAN": {"bader_charge_without_and_with_the_hole_e": [0.47, -0.66], "species'_gain_of_bader_electrons_with_the_hole": 0.14, "correction_for_the_hole's_images_already_included_eV": 2.42}}, {"line": "C 1s", "atom": "C7", "which_is": "C in Ta(NtBu)(NEt2)3, bonded to 3 H and C", "atoms_like_it_with_itself": 9, "bond_lengths_ang": {"H": [1.09, 1.09, 1.09], "C": [1.51]}, "height_over_the_clean_face's_outermost_heavy_atom_ang": 2.8, "binding_energy_eV": {"r²SCAN": 290.68, "HSE06": 290.69, "PBEsol": 290.63}, "shifts": [{"from": "free Ta(NtBu)(NEt2)3's C bonded to 3 H and C (the mean of 6 such atoms, at 290.05 eV in r²SCAN, which lie from 289.90 to 290.23)", "eV": {"r²SCAN": 0.63, "HSE06": 0.63, "PBEsol": 0.57}, "initial-state_part_in_r²SCAN_eV": 1.64, "final-state_part_in_r²SCAN_eV": -1.01}], "in_r²SCAN": {"bader_charge_without_and_with_the_hole_e": [-0.01, -1.15], "species'_gain_of_bader_electrons_with_the_hole": 0.13, "range_of_the_like_atoms'_initial-state_shifts_from_this_one_eV": [-0.36, 0.34], "correction_for_the_hole's_images_already_included_eV": 2.36}}, {"line": "Si 2p3/2", "atom": "Si8", "which_is": "surface Si bonded to 3 N, and to N of the species", "atoms_like_it_with_itself": 2, "bond_lengths_ang": {"N": [1.64, 1.73, 1.82], "species N": [1.86]}, "height_over_the_clean_face's_outermost_heavy_atom_ang": -0.2, "binding_energy_eV": {"r²SCAN": 106.73, "HSE06": 106.79, "PBEsol": 106.65}, "shifts": [{"from": "the substrate's own line", "eV": {"r²SCAN": -0.08, "HSE06": -0.02, "PBEsol": -0.08}, "initial-state_part_in_r²SCAN_eV": 0.08, "final-state_part_in_r²SCAN_eV": -0.16}], "in_r²SCAN": {"bader_charge_without_and_with_the_hole_e": [3.03, 2.88], "correction_for_the_hole's_images_already_included_eV": 2.14}}, {"line": "N 1s", "atom": "N9", "which_is": "surface N bonded to 3 Si, and to Ta of the species", "atoms_like_it_with_itself": 1, "bond_lengths_ang": {"Si": [1.73, 1.82, 1.82], "species Ta": [2.46]}, "height_over_the_clean_face's_outermost_heavy_atom_ang": 0.0, "binding_energy_eV": {"r²SCAN": 403.35, "HSE06": 403.45, "PBEsol": 403.49}, "shifts": [{"from": "the substrate's own line", "eV": {"r²SCAN": 0.72, "HSE06": 0.79, "PBEsol": 0.67}, "initial-state_part_in_r²SCAN_eV": 1.0, "final-state_part_in_r²SCAN_eV": -0.28}], "in_r²SCAN": {"bader_charge_without_and_with_the_hole_e": [-2.27, -1.74], "correction_for_the_hole's_images_already_included_eV": 2.16}}], "agreement_of_the_functionals": {"shifts_whose_sign_they_agree_on": 11, "shifts_whose_sign_they_disagree_on": 0, "other_shifts_within_0.1_eV_of_zero_in_one_or_more": 1, "their_mean_span": "0.06 eV, or 5% of the shifts' mean size"}, "clean_face's_top_atoms'_binding_energies_in_r²SCAN_eV": ["N bonded to 3 Si, 0.0 Å deep: 404.16", "Si bonded to 3 N, 0.5 Å deep: 107.24", "N bonded to 2 Si, 0.2 Å deep: 401.74", "Si bonded to 4 N, 1.6 Å deep: 106.64", "N bonded to 3 Si, 1.7 Å deep: 402.12", "N bonded to 3 Si, 1.7 Å deep: 402.98"], "structure": {"about": "In Å, with z along the outward normal. The atoms with lines are numbered, and the rest of the species and the slab's nearest atoms follow.", "cell_ang": [[13.158, 0.0, 0.0], [-6.579, 11.395, 0.0], [0.0, 0.0, 25.0]], "atoms": ["Ta1 0.00 0.00 0.00", "N2 -1.93 0.71 -0.89", "C3 -0.21 0.00 3.06", "N4 -0.27 -1.65 0.54", "N5 0.20 0.77 1.86", "C6 -0.32 -3.03 0.92", "C7 -1.69 2.94 0.40", "Si8 -1.18 0.63 -2.60", "N9 -0.14 -0.84 -2.31", "C 0.78 -3.34 1.94", "C -0.10 -3.87 -0.33", "C -1.70 -3.35 1.52", "H 1.77 -3.14 1.51", "H 0.74 -4.39 2.23", "H 0.67 -2.73 2.85", "H -0.04 -4.94 -0.09", "H 0.82 -3.60 -0.85", "H -0.96 -3.78 -1.00", "H -2.48 -3.12 0.80", "H -1.88 -2.78 2.43", "H -1.75 -4.42 1.76", "C 4.35 -0.80 -0.28", "C 2.86 -0.81 0.00", "N 1.99 0.04 -0.88", "C 2.08 1.53 -0.70", "C 3.18 2.09 0.18", "H 4.85 0.11 0.04", "H 4.54 -0.95 -1.34", "H 4.81 -1.63 0.26", "H 2.65 -0.54 1.04", "H 2.50 -1.82 -0.16", "H 1.11 1.90 -0.30", "H 2.11 2.02 -1.67", "H 4.12 2.03 -0.35", "H 3.26 1.60 1.15", "H 2.96 3.15 0.35", "C -2.40 2.14 -0.65", "C -3.03 -0.24 -0.47", "C -3.34 -0.17 1.01", "H -1.75 2.48 1.39", "H -2.15 3.92 0.44", "H -0.64 3.09 0.14", "H -2.33 2.68 -1.59", "H -3.46 2.06 -0.41", "H -3.92 0.01 -1.05", "H -2.74 -1.24 -0.76", "H -3.67 0.82 1.33", "H -4.16 -0.87 1.23", "H -2.49 -0.47 1.62", "C -1.23 0.70 3.95", "C 0.72 2.08 2.30", "C 1.83 2.00 3.35", "H -1.57 0.00 4.71", "H -2.10 1.01 3.37", "H -0.83 1.57 4.46", "H -0.62 -0.94 2.71", "H 0.68 -0.25 3.66", "H 1.09 2.62 1.43", "H -0.10 2.69 2.70", "H 2.33 2.97 3.41", "H 1.44 1.76 4.34", "H 2.58 1.25 3.09", "N -0.19 1.93 -2.59", "N -2.13 0.47 -4.03", "Si -0.93 -2.29 -2.83", "Si 1.67 -0.75 -2.57", "N -2.52 -2.38 -2.62", "N -4.41 1.46 -2.65", "N 4.07 1.52 -2.65", "N 2.33 -2.25 -2.58", "N -0.12 9.49 -2.58", "N 2.07 2.89 -4.01", "Si 3.09 1.50 -4.02", "N -6.69 5.69 -2.60", "N -2.57 5.24 -2.57", "Si -1.17 0.51 -5.50", "Si 0.35 2.67 -3.97", "N 2.03 0.14 -4.02", "Si -0.95 8.14 -2.84", "N -0.27 -3.25 -4.07", "Si 5.64 1.47 -2.87", "Si -5.07 2.90 -2.86", "Si -3.85 0.65 -4.02", "Si -0.99 5.23 -2.84", "N -0.14 -0.89 -5.46", "N -4.51 -0.94 -4.03"]}, "run_times": ["the ground state of a slab in VASP, in PBEsol and then r²SCAN and then HSE06, with its answer to a field (183 atoms): 1,617 s on 16 vCPUs (Intel Xeon).", "a core hole of a slab in VASP, in PBEsol and then r²SCAN and then HSE06, 9 runs (183 atoms): 987 to 1,635 s each on 16 vCPUs (AMD EPYC, Intel Xeon)."]}